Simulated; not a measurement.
{"formula": "C14H18Cl2N2O2", "space_group": "P-1", "property": "relaxed structure and formation energy", "method": {"name": "r²SCAN+rVV10", "program": "dft", "known_error": "On molecular and organic crystals with hydrogen in our tests, none with a Hubbard U, it put 14 formation energies 0.1 eV per atom below their measured enthalpies, and made volumes 5% too small, on average. Its competing phases and elements may have used any of our builds. Put on one zero, their energies agreed within 0.13 meV per atom in nine of ten, but about one magnetic run in fifty ended in another state."}, "notes": ["The hull is built from a list of measured and predicted phases of these elements, in the same method. Most of those were relaxed by a learned potential and then loosely by DFT, which in a few left the potential's cell as it was.", "The formation energy leaves out zero-point energy, which matters with so much hydrogen, and in our tests those of compounds rich in N–H bonds lay 0.06 to 0.19 eV per atom below their measured enthalpies.", "The cohesive energy is relative to free atoms, and not to free molecules.", "An organic compound can lie far above the hull and still keep, since its bonds change only over high barriers.", "The groups are judged by their atoms' distances, and leave out bonds to metals.", "A label such as C1 counts that element's sites, in the structure's order.", "The formation energy is relative to graphite, H₂ molecules, O₂ molecules, N₂ molecules and Cl₂ molecules.", "Our list of phases has no other structure of this formula, so none was compared.", "In a crystal of molecules, the gap in r²SCAN+rVV10 was typically 35 to 45% narrower than by G₀W₀ in our tests."], "values": {"formation_energy_eV_per_atom": -0.257, "energy_above_hull_meV_per_atom": 186, "cohesive_energy_eV_per_atom": 4.67, "band_gap_eV": 3.09, "gap_is_direct": false, "least_direct_gap_eV": 3.13, "density_g_per_cm3": 1.48, "volume_Å3_per_atom": 9.35, "magnetic_order": "none", "covalent_groups_of_non_metals_per_formula_unit": {"C14H18N2O2": 1}, "dimensions_of_bonding": 0, "is_polar": false, "nearest_neighbours_Å": {"H–N": 1.04, "C–H": 1.08, "C–O": 1.35, "C–C": 1.38, "H–Cl": 2.08}, "neighbours": {"C1": "3 C (2 at 1.40 and 1 at 1.48 Å)", "C2, C3 and C6": "1 H at 1.08 Å and 2 C at 1.38 to 1.40 Å (C–C–C 120 to 121°)", "C4": "2 C at 1.38 and 1.40 Å and 1 N at 1.45 Å", "C5": "3 H at 1.09 Å and 1 O at 1.43 Å", "C7": "1 O at 1.35 Å and 2 C at 1.39 and 1.40 Å", "H1, H5 and H8": "1 N at 1.04 to 1.05 Å, facing 1 Cl at 2.08 to 2.13 Å (N–H···Cl 167 to 175°)", "H2, H3, H4, H6, H7 and H9": "1 C at 1.08 to 1.09 Å", "O": "2 C at 1.35 and 1.43 Å (118° apart)", "N": "3 H (1 at 1.04 and 2 at 1.05 Å) and 1 C at 1.45 Å", "Cl": "3 H (1 at 2.08, 1 at 2.09 and 1 at 2.13 Å)"}, "lowest_mixture_of_other_formulas": [{"formula": "C", "share_of_atoms": 0.329}, {"formula": "NH4Cl", "space_group": "P-43m", "share_of_atoms": 0.316, "formation_energy_eV_per_atom": -0.706, "structure_is_from": "the Materials Project"}, {"formula": "CH4", "space_group": "I-43m", "share_of_atoms": 0.197, "formation_energy_eV_per_atom": -0.258, "structure_is_from": "the Materials Project"}, {"formula": "H2O", "space_group": "R-3", "share_of_atoms": 0.158, "formation_energy_eV_per_atom": -1.067, "structure_is_from": "the Materials Project"}], "energy_above_that_mixture_meV_per_atom": 186}, "measured": ["Measured at 104 K: a = 5.361 Å, b = 8.140 Å, c = 8.862 Å, α = 84.19°, β = 73.69° and γ = 88.39° (CrystEngComm, 2007; COD 7202793). The relaxed volume is 3.8% smaller. In the measured cell, the relaxed fractional coordinates put every atom but H within 0.08 Å of its measured place, and every H within 0.22 Å. A measured place of H is often rough, above all where it was found with X-rays, which hardly see H and put it too near the atom that it is bonded to.", "Measured: volume 9.64 Å³/atom (200 K, diffraction)."], "structure": {"cell": {"a": 5.308, "b": 8.097, "c": 8.64, "alpha": 83.29, "beta": 74.42, "gamma": 87.8}, "sites": [["C", "2i", 0.0325, 0.4273, 0.4533], ["C", "2i", 0.0843, 0.8386, 0.6103], ["C", "2i", 0.1431, 0.7043, 0.5202], ["C", "2i", 0.1504, 0.1564, 0.2728], ["C", "2i", 0.2601, 0.6014, 0.9117], ["C", "2i", 0.2717, 0.4194, 0.335], ["C", "2i", 0.3318, 0.2845, 0.2451], ["H", "2i", 0.0524, 0.9433, 0.1927], ["H", "2i", 0.103, 0.6395, 1.0109], ["H", "2i", 0.1861, 0.5849, 0.8083], ["H", "2i", 0.2235, 0.9383, 0.5924], ["H", "2i", 0.2496, 0.0716, 0.0489], ["H", "2i", 0.3304, 0.7038, 0.4313], ["H", "2i", 0.3475, 0.4843, 0.9486], ["H", "2i", 0.3764, 0.9537, 0.185], ["H", "2i", 0.4124, 0.5186, 0.3106], ["O", "2i", 0.4457, 0.7337, 0.8724], ["N", "2i", 0.2115, 0.0226, 0.1704], ["Cl", "2i", 0.2842, 0.1814, 0.8077]], "relaxed_in": "r²SCAN+rVV10", "before_relaxation": {"source": "a measured one from the Crystallography Open Database", "space_group": "P-1", "cell": {"a": 5.361, "b": 8.14, "c": 8.862, "alpha": 84.19, "beta": 73.69, "gamma": 88.39}, "sites": [["C", "2i", 0.0312, 0.4271, 0.453], ["C", "2i", 0.0879, 0.8374, 0.6109], ["C", "2i", 0.1445, 0.7037, 0.5206], ["C", "2i", 0.1447, 0.1584, 0.2728], ["C", "2i", 0.2636, 0.6027, 0.9106], ["C", "2i", 0.2691, 0.4198, 0.3351], ["C", "2i", 0.3263, 0.2858, 0.2458], ["H", "2i", 0.061, 0.9558, 0.192], ["H", "2i", 0.131, 0.6373, 0.9974], ["H", "2i", 0.194, 0.5891, 0.8234], ["H", "2i", 0.213, 0.9248, 0.5942], ["H", "2i", 0.24, 0.0675, 0.0671], ["H", "2i", 0.305, 0.7026, 0.4455], ["H", "2i", 0.331, 0.5006, 0.9446], ["H", "2i", 0.344, 0.9682, 0.1825], ["H", "2i", 0.388, 0.5048, 0.3157], ["O", "2i", 0.4521, 0.7336, 0.872], ["N", "2i", 0.2047, 0.0247, 0.1701], ["Cl", "2i", 0.2924, 0.1761, 0.8125]]}}, "notes_on_the_results": {"notes": ["DFT reaches this structure both by itself and after a learned potential has taken the relaxation's first steps. No distortion of lower symmetry was looked for, except any that an order of spins or orbitals brings, so the crystal may be unstable against one.", "The strongest bonds, judged by their lengths, form separate C₁₄H₁₈O₂N₂ groups and single Cl atoms, and the shortest contact between those is H–H at 2.08 Å. That joins two of one kind of part, and not parts of different kinds. Between atoms other than H it is N–Cl at 3.11 Å.", "No moments survive from a start with parallel spins.", "The band gap is indirect, from the zone-boundary point k = (0.5, 0, 0) to the zone-boundary point k = (0.5, 0, 0.5). The least direct gap lies at the zone-boundary point k = (0.5, 0, 0). Here k is in the reciprocal axes of the conventional cell."]}, "run_times": {"relaxation_and_ground_state": ["The learned potential PET-MAD, first guess at the structure, which DFT may not use (38 atoms): 24 s on 4 vCPUs (AMD EPYC).", "r²SCAN+rVV10 single point, 2 runs (38 atoms, 24 k-points, spin-polarised): 7 to 9 s each on 16 vCPUs.", "r²SCAN+rVV10 relaxation, 5 runs (38 atoms): from 10 s (16 k-points, 8 steps) to 37 s (112 k-points, 2 steps) on 16 vCPUs, summing to 1.8 min.", "r²SCAN+rVV10 single point with band energies, 2 runs (38 atoms, 32 k-points): 12 s (bands at 45 k-points) and 16 s (bands at 112 k-points) on 16 vCPUs (Intel Xeon).", "Together these used 41 vCPU-minutes."]}}